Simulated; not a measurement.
{"formula": "TiCoAl2", "space_group": "Cmcm", "property": "relaxed structure and formation energy", "method": {"name": "r²SCAN", "program": "dft", "known_error": "On alloys and other crystals with few anions or none in our tests, it missed measured formation enthalpies by 0.05 eV per atom and volumes by 1.5% on average. Its competing phases and elements may have used any of our builds. Put on one zero, their energies agreed within 0.13 meV per atom in nine of ten, but about one magnetic run in fifty ended in another state."}, "notes": ["A learned potential took the relaxation's first steps, and DFT finished it. No distortion of lower symmetry was looked for, except any that an order of spins or orbitals brings, so the crystal may be unstable against one.", "The hull is built from a list of measured and predicted phases of these elements, in the same method. Most of those were relaxed by a learned potential and then loosely by DFT, which in a few left the potential's cell as it was.", "In our tests the cohesive energies of 22 transition metals missed by 0.4 eV per atom on average, and a compound carries its elements' errors in proportion.", "The states at the Fermi level are averaged over about 0.1 eV.", "The formation energy is relative to ω-Ti (lower in r²SCAN than its usual form), ferromagnetic fcc Co (lower in r²SCAN than its usual form) and fcc Al.", "r²SCAN puts the magnetic metals Cr, Fe and Co too low in energy beside many of their compounds, so one that has been made can seem unstable, most of all where that element is among its competing phases. In our tests, the formation energies of CoSb, Co₂P, Zr₂Co, HfCo₂, FeGe, FeSi and Cr₃Si lay about 0.1 to 0.2 eV per atom above measured ones, but those of Pt's alloys with Cr or Fe (CrPt₃, FePt, FePt₃ and Fe₃Pt) lay about as far below."], "structure": {"cell": {"a": 3.976, "b": 9.02, "c": 6.36}, "sites": [["Ti", "4c", 0, 0.0664, 0.25], ["Co", "4c", 0, 0.8056, 0.25], ["Al", "8f", 0, 0.3546, 0.0463]], "relaxed_in": "r²SCAN", "before_relaxation": {"source": "a calculated one from the Alexandria database", "space_group": "Cmcm", "cell": {"a": 3.984, "b": 9.091, "c": 6.414}, "sites": [["Ti", "4c", 0, 0.0669, 0.25], ["Co", "4c", 0, 0.8039, 0.25], ["Al", "8f", 0, 0.356, 0.046]]}}, "values": {"formation_energy_eV_per_atom": -0.423, "energy_above_hull_meV_per_atom": 103, "cohesive_energy_eV_per_atom": 4.57, "band_gap_eV": 0.0, "states_at_fermi_level_per_eV_per_atom": 0.53, "unenhanced_sommerfeld_coefficient_mJ_per_K2_per_mol_of_atoms": 1.25, "density_g_per_cm3": 4.68, "volume_Å3_per_atom": 14.26, "magnetic_order": "none", "dimensions_of_bonding": 3, "is_polar": false, "nearest_neighbours_Å": {"Ti–Co": 2.35, "Co–Al": 2.37}, "neighbours": {"Ti": "3 Co (1 at 2.35 and 2 at 2.93 Å), 10 Al (4 at 2.83, 2 at 2.90 and 4 at 3.05 Å) and 2 Ti at 3.40 Å [2 more Co at 3.38 Å]", "Co": "3 Ti (1 at 2.35 and 2 at 2.93 Å) and 6 Al (2 at 2.37 and 4 at 2.41 Å)", "Al": "3 Co (1 at 2.37 and 2 at 2.41 Å), 4 Al (1 at 2.59, 1 at 2.69 and 2 at 2.80 Å) and 5 Ti (2 at 2.83, 1 at 2.90 and 2 at 3.05 Å)"}, "shortest_distances_of_other_pairs_Å": {"Co–Co": 3.88}, "lowest_mixture_of_other_formulas": [{"formula": "TiAl2", "space_group": "I4_1/amd", "share_of_atoms": 0.5, "formation_energy_eV_per_atom": -0.471, "structure_is_from": "the Materials Project"}, {"formula": "Co2TiAl", "space_group": "Fm-3m", "share_of_atoms": 0.333, "formation_energy_eV_per_atom": -0.604, "structure_is_from": "the Materials Project"}, {"formula": "CoAl", "space_group": "Pm-3m", "share_of_atoms": 0.167, "formation_energy_eV_per_atom": -0.537, "structure_is_from": "the Materials Project"}], "energy_above_that_mixture_meV_per_atom": 103}, "notes_on_the_results": {"notes": ["Another structure of this formula, one from Alexandria in space group P4/mmm, lies 52 meV per atom below the crystal. That structure has a formation energy of −0.475 eV per atom and 13.7 Å³ per atom, and is listed with 4 atoms in its primitive cell. On its own mesh of k-points, that structure's gap is zero in r²SCAN.", "No lower state came from starting with parallel or opposed spins."]}, "run_times": {"relaxation_and_ground_state": ["The learned potential PET-OMat, first guess at the structure, which DFT may not use (8 atoms): 12 s on 4 vCPUs (AMD EPYC).", "r²SCAN single point, 7 runs (8 atoms): from 8 s (288 k-points, light settings) to 27 s (288 k-points, spin-polarised, light settings) on 4 vCPUs (Intel Xeon), summing to 1.9 min.", "r²SCAN single point, 4 runs (16 atoms, 144 k-points, spin-polarised, light settings): 13 to 16 s each on 16 vCPUs (Intel Xeon), summing to 57 s.", "r²SCAN relaxation (8 atoms, 320 k-points, 7 steps): 14 s on 16 vCPUs (Intel Xeon).", "r²SCAN single point with band energies (8 atoms, 360 k-points, bands at 332 k-points): 11 s on 16 vCPUs (Intel Xeon).", "Together these used 30 vCPU-minutes."]}}